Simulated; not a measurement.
{"formula": "CdS", "space_group": "F-43m", "property": "the elastic constants, and the bulk, shear and Young's moduli", "method": {"name": "small strains, starting from the crystal as relaxed in vdW-DF3-opt2", "program": "VASP 6.6.1", "run_in": "vdW-DF3-opt2", "as_run": ["VASP strained the relaxed crystal, in vdW-DF3-opt2."], "in_general": "The cell is strained slightly along each independent direction, its atoms are relaxed, and the elastic constants are read from the stresses, in the ground state's own method and magnetic order. The moduli are Hill's means for a dense polycrystal at 0 K. They say how a perfect crystal gives at first, and nothing of when it yields or breaks. Our DFT code, VASP or ABINIT gives the forces and stresses, and our own scripts fit the constants to them. Outside our DFT code they also relax the atoms, and they correct VASP's stress for its cutoff."}, "notes": ["VASP strained the relaxed crystal, in vdW-DF3-opt2."], "structure": {"cell": {"a": 5.866}, "sites": [["Cd", "4a", 0, 0, 0], ["S", "4c", 0.25, 0.25, 0.25]], "relaxed_in": "vdW-DF3-opt2", "starting_structure": "a measured one from the Crystallography Open Database"}, "values": {"bulk_modulus_in_GPa": 59, "shear_modulus_in_GPa": 16, "Young's_modulus_in_GPa": 44}, "notes_on_the_results": {"notes": ["Elastic constants in GPa (atoms relaxed under strains of about 1%): C₁₁ = 70.1, C₁₂ = 52.7, C₄₄ = 24.1.", "A polycrystal, by Hill's mean: bulk modulus 58.5 GPa, shear modulus 16.0 GPa, Young's modulus 44.1 GPa, Poisson's ratio 0.37."]}, "run_times": {"this_calculation": ["The learned potential PET-OMat, finite-difference Hessian to precondition DFT's relaxation, 2 runs (2 atoms): 9 to 10 s each on 4 vCPUs (AMD EPYC).", "VASP, vdW-DF3-opt2 relaxation in a fixed cell for the elastic constants, 2 runs (2 atoms, 1,024 k-points, 3 steps): 62 to 66 s each on 16 vCPUs (AMD EPYC).", "Together these used 35 vCPU-minutes."]}}